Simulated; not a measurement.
{"formula": "Ca2MgPd4As3", "space_group": "P-4m2", "property": "plasma frequency and Fermi velocity", "method": {"name": "r²SCAN", "program": "The DFT code and BoltzTraP2 26.3.1", "known_error": "In our tests on 28 metals, its plasma frequencies missed the measured ones by 13% in the median and were mostly too high, most of all in the magnets Fe and FeSn, at 1.7 and 2.6 times the measured."}, "notes": ["BoltzTraP2 interpolated the bands from 693 irreducible k-points. The sums over the Fermi surface are at 300 K, without spin–orbit coupling. The plasma frequency is Drude's, unscreened. All electrons are taken to have one mean free path λ, which isn't calculated. Correlations that make electrons heavier are left out."], "structure": {"cell": {"a": 4.151, "c": 11.017}, "sites": [["Ca", "2g", 0, 0.5, 0.2664], ["Mg", "1a", 0, 0, 0], ["Pd", "1c", 0.5, 0.5, 0.5], ["Pd", "1d", 0, 0, 0.5], ["Pd", "2g", 0, 0.5, 0.8548], ["As", "1b", 0.5, 0.5, 0], ["As", "2g", 0, 0.5, 0.6348]], "relaxed_in": "r²SCAN", "starting_structure": "a calculated one from the Alexandria database"}, "values": {"plasma_frequency_eV": 3.67, "rms_fermi_velocity_1e5_m_per_s": 4.54, "resistivity_times_mean_free_path_1e-16_ohm_m2": 17.2, "lowest_plasma_frequency_eV": 3.61, "highest_plasma_frequency_eV": 3.78, "resistivity_times_mean_free_path_along_best_axis_1e-16_ohm_m2": 16.4, "resistivity_times_mean_free_path_along_worst_axis_1e-16_ohm_m2": 18.9}, "ground_state": {"method": "r²SCAN", "program": "dft", "energy_above_hull_meV_per_atom": 64, "magnetic_order": "none"}, "notes_on_the_results": {"notes": ["The plasma frequency is 3.61 eV in the ab plane and 3.78 along c, with a root mean square of 3.67. On their own k-mesh, these sums have 0.47 states per eV and atom at the Fermi level.", "The resistivity times λ is 16.4 × 10⁻¹⁶ Ω m² in the ab plane and 18.9 along c, with a harmonic mean of 17.2."]}, "run_times": {"this_property": ["r²SCAN single point with band energies (10 atoms, 256 k-points, bands at 50 k-points): 25 s on 4 vCPUs (AMD EPYC).", "r²SCAN single point with band energies, 6 runs (10 atoms, 256 k-points): from 13 s (bands at 276 k-points) to 40 s (bands at 320 k-points) on 16 vCPUs (AMD EPYC), summing to 2.7 min.", "BoltzTraP2, band interpolation and Boltzmann transport, 4 runs (10 atoms, 7 bands): from 5 s (50 irreducible k-points) to 6 s (693 irreducible k-points) on 4 vCPUs (AMD EPYC), summing to 21 s.", "Together these used 46 vCPU-minutes."]}}